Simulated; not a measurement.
{"formula": "CaMnF6", "space_group": "R-3", "property": "infrared spectrum", "method": {"name": "r²SCAN+U (U = 1.7 eV on Mn), from the harmonic vibrations at Γ and the Born charges, with those charges from Berry phases, and with the electronic permittivity in HSE06", "program": "dft", "known_error": "In our tests of r²SCAN on 200 measured infrared and Raman lines of 41 crystals, half of the frequencies were within 1.6% and nine in ten within 7%, soft ones worst, but no intensity was compared with a measurement; none of those tests was on a magnet."}, "notes": ["In our tests HSE06's electronic permittivity was 5% below the measured one in MnO, and 7 to 25% below PBEsol+U's in four oxides.", "By symmetry, the optical modes are 3Ag + 3Eg, seen in Raman spectra alone; and 4Au + 4Eu, seen in infrared spectra alone.", "Only a few kinds of bond are examined in naming a mode's motion, so it may also stretch others.", "The lines are at their harmonic, transverse frequencies. Stability away from Γ wasn't calculated. Intensities are areas, averaged over directions and for a mole of the formula as it's written. A relative one has the largest as 100, and is null where symmetry forbids the line. Brackets give the direction of the field that is absorbed. Only the main shares of the kinetic energy are given.", "The remaining notes are on the crystal's structure and ground state.", "In our tests on five chlorides and bromides, the gap in r²SCAN with a U was up to 1.5 eV too narrow. We have tested no fluoride, whose gap may be several eV too narrow.", "r²SCAN+U can choose the wrong magnetic order, or give one to a crystal that really has none."], "caution": "The crystal's structure or ground state is in some doubt; see the notes after the results.", "structure": {"cell": {"a": 5.196, "c": 14.225}, "sites": [["Ca", "3a", 0, 0, 0], ["Mn", "3b", 0, 0, 0.5], ["F", "18f", 0.01, 0.2883, 0.5738]], "relaxed_in": "r²SCAN+U (U = 1.7 eV on Mn)", "starting_structure": "a calculated one from the Materials Project"}, "values": {"infrared_active_lines": 8, "strongest_line_cm-1": 595, "its_intensity_km_per_mol": 1292, "total_intensity_km_per_mol": 2766, "highest_polar_longitudinal_frequency_cm-1": 721, "lines": [{"frequency_cm-1": 107, "symmetry": "Eg", "relative_intensity": null, "raman_active": true, "kinetic_energy": "F 100%", "motion": "turns MnF₆ groups"}, {"frequency_cm-1": 166, "symmetry": "Ag", "relative_intensity": null, "raman_active": true, "kinetic_energy": "F 100%", "motion": "turns MnF₆ groups"}, {"frequency_cm-1": 177, "symmetry": "Au (∥ c)", "relative_intensity": 9, "raman_active": false, "kinetic_energy": "F 57%, Ca 42%"}, {"frequency_cm-1": 184, "symmetry": "Eu (⊥ c)", "relative_intensity": 12, "raman_active": false, "kinetic_energy": "F 63%, Ca 36%", "motion": "bends MnF₆ groups"}, {"frequency_cm-1": 235, "symmetry": "Eu (⊥ c)", "relative_intensity": 15, "raman_active": false, "kinetic_energy": "F 60%, Ca 33%", "motion": "bends MnF₆ groups"}, {"frequency_cm-1": 279, "symmetry": "Au (∥ c)", "relative_intensity": 12, "raman_active": false, "kinetic_energy": "F 78%, Ca 19%", "motion": "bends MnF₆ groups"}, {"frequency_cm-1": 296, "symmetry": "Ag", "relative_intensity": null, "raman_active": true, "kinetic_energy": "F 100%", "motion": "bends MnF₆ groups"}, {"frequency_cm-1": 308, "symmetry": "Eg", "relative_intensity": null, "raman_active": true, "kinetic_energy": "F 100%", "motion": "bends MnF₆ groups"}, {"frequency_cm-1": 343, "symmetry": "Au (∥ c)", "relative_intensity": 4, "raman_active": false, "kinetic_energy": "F 56%, Mn 24%, Ca 19%", "motion": "bends MnF₆ groups"}, {"frequency_cm-1": 359, "symmetry": "Eu (⊥ c)", "relative_intensity": 11, "raman_active": false, "kinetic_energy": "F 66%, Mn 21%", "motion": "bends MnF₆ groups"}, {"frequency_cm-1": 522, "symmetry": "Eg", "relative_intensity": null, "raman_active": true, "kinetic_energy": "F 100%", "motion": "stretches Mn–F antisymmetrically"}, {"frequency_cm-1": 595, "symmetry": "Eu (⊥ c)", "relative_intensity": 100, "raman_active": false, "kinetic_energy": "F 56%, Mn 44%", "motion": "stretches Mn–F antisymmetrically"}, {"frequency_cm-1": 607, "symmetry": "Au (∥ c)", "relative_intensity": 51, "raman_active": false, "kinetic_energy": "F 54%, Mn 46%", "motion": "stretches Mn–F antisymmetrically"}, {"frequency_cm-1": 627, "symmetry": "Ag", "relative_intensity": null, "raman_active": true, "kinetic_energy": "F 100%", "motion": "stretches Mn–F symmetrically"}]}, "ground_state": {"method": "r²SCAN+U", "program": "dft", "energy_above_hull_meV_per_atom": 0, "magnetic_order": "ferromagnetic", "kind_of_order_is_decided_in_this_method": false}, "notes_on_the_results": {"notes": ["The Born charges, as means over directions and each element's atoms, are 2.68 for Ca, 3.65 for Mn and −1.06 for F. A line's dipole needn't follow from the mean Born charges, since their principal values run from −2.09 to −0.50 for F.", "The remaining notes are on the crystal's structure and ground state.", "The magnetic order is undecided, since the lowest states are too close to rank with confidence.", "The gap depends on the order: in r²SCAN+U and on the same k-points, another state, with opposed spins and no net moment, has a gap that is 0.06 eV wider."]}, "run_times": {"this_property": ["r²SCAN+U finite-difference Γ-point phonons with their ground state (8 atoms, 98 k-points, spin-polarised): 25 s on 16 vCPUs (AMD EPYC).", "r²SCAN+U single point with Berry-phase polarisation, 9 runs (8 atoms, 5×5×5 k-mesh, spin-polarised): 10 to 26 s each on 4 vCPUs (AMD EPYC), summing to 3.4 min.", "HSE06 single point (8 atoms, 25 k-points, spin-polarised): 9 s on 16 vCPUs (AMD EPYC).", "HSE06 DFPT permittivity and Born charges with their ground state (8 atoms, 25 k-points, further k-points of its own for the field's response, spin-polarised): 68 s on 16 vCPUs (AMD EPYC).", "Together these used 41 vCPU-minutes."]}}